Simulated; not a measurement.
{"step": "chd* → cyclo[CH2CHCHCHCHCH]* + H*", "covered_by": "PhMe*, 2 in the cell, or 1.1 a nm²", "abbreviations": {"PhMe": "toluene, C7H8", "chd": "1,3-cyclohexadiene, C6H8"}, "face": "Mo(110)", "about": "Part of a network of reactions for the thermal atomic layer deposition of Mo on itself. The slab was cut from the crystal at rev-vdW-DF2's lattice (a = 3.149 Å), and is 6.7 Å thick, with its lowest 50% of atoms held. In rev-vdW-DF2's tests of this slab with Cl, CO and an adatom, a finer k-mesh than the energies' moved an energy of adsorption by up to 0.03 eV (1.5%), a wider cell (where the site was the same) by 0.02 eV (0.8%), and more held layers by 0.02 eV (0.9%), where the percentages are of those energies' mean size. ", "method": "Plane-wave PAW DFT in our DFT code. rev-vdW-DF2 made the structures and vibrations, from starts that learned potentials proposed, and r²SCAN+rVV10, optB88-vdW and RPBE are single points on those structures. optB88-vdW is close kin to rev-vdW-DF2, so their agreement shows little. RPBE has no dispersion, so it binds large fragments too weakly, to the slab and to each other. A star marks what is adsorbed. Energies are electronic, with no zero-point energy unless they say so. PET-MAD ran with D3 dispersion. The slab is Mo100, with its lowest 50 atoms held, in a cell of 1.75 nm² by 25 Å, with a dipole correction. Its k-mesh is 2×2 shifted for structures and 3×3 for energies, which are extrapolated from a Gaussian smearing of 0.2 eV. Each energy had a search for lower electronic states. rev-vdW-DF2's also tested for a magnet, and the other methods have spin only where it found one. In a bond or a structure the slab's atoms are marked (s) and the layer's (l), and z is from the slab's highest atom under the layer alone. Atoms count as bonded within 1.22 times the sum of their covalent radii plus 0.1 Å, and hollows of different stacking aren't told apart. Wavenumbers are with the slab held still, so by the reduced mass the stretch of a bond to one of its atoms is too low, by up to about half where that atom is much the lighter. The layer is held still too, so the stretch of a heavy atom's bond to one of its light atoms can be several times too low. The layer's copies are spectators, and whatever the equation names is added to them. Every structure has that same count, which stay whole on the slab but are arranged anew, and its energy is taken against the layer alone, as its own search arranged it, which needn't be the lowest way. What is added can squeeze the spectators into the rest of a small cell, which can cost more than on a wide face at this coverage. Only a metal atom that is added, bare or in a complex, may bond to spectators, and not if one of its ligands is their like. Any other bond to one counts as another species, and so as another step. Whether such a layer would form, or last at a process's temperature, isn't tested here. Each reactant and product is at its lowest found, in a cell of its own with the whole layer.", "the_layer_alone_in_rev-vdW-DF2": {"copies_by_their_bonds": {"C to 1 Mo (×3); C to 2 Mo (×2); C to 3 Mo": 2}}, "search": "The learned potential PET-MAD began 18 scans and 40 guesses with the bonds half made, tried tops in 64 further arrangements of the spectators, and refined the lowest. DFT tried 3 of its lowest paths, and a lower one may exist. Moves between sites, of the spectators too, are taken to be faster than the step.", "known_errors": ["Against 15 barriers of small molecules on Ru, Rh, Ir and NiAl, derived from measurements (three are those of functionals that match molecular beams, one of them RPBE), the mean absolute error was 0.41 eV (46% of the mean size) in rev-vdW-DF2, 0.50 (55%) in r²SCAN+rVV10, 0.35 (39%) in optB88-vdW and 0.16 (18%) in RPBE. On average rev-vdW-DF2 put the 7 from the gas 0.56 eV (77%) too low, the 5 splittings on the surface 0.29 eV (31%) too low and the 3 recombinations 0.28 eV (22%) too high. In rev-vdW-DF2, 29 differences between them of over 0.2 eV (0.87 on average) were 58% off, and 86% had the right sign. So rev-vdW-DF2 missed our pass mark (0.2 eV and 25%, with differences under 50% off and 85% right in sign). RPBE met it. Trends between faces are barely tested. No measured case had a halogen, a precursor or a large ligand, or was on Mo or a silicide.", "That check is of clean faces. Among spectators only two values were checked, water's binding among O on Ru and CO's barrier to burning among O on Rh (with 0.44 of a layer, against the measured 0.5), and the mean absolute error was 0.18 eV (20% of the mean size) in rev-vdW-DF2, 0.33 (37%) in r²SCAN+rVV10, 0.18 (21%) in optB88-vdW and 0.27 (30%) in RPBE. These are too few for a pass.", "A lower arrangement may exist. A fragment that is no step's reactant has seldom had such a start.", "Of 161 random states and tops on covered faces, a search twice as long from another seed found one lower by over 0.1 eV for 29 (18%), by 1.12 eV at most, and only a higher one for 25. It found one for 1 of the 2 that had none.", "In 14 random cases with no spin in the narrower cells, VASP's r²SCAN+rVV10 gave the saddles' heights over their two ends within 0.008 eV of this program's on average (1.0% of their mean size), and 0.04 eV at worst."], "outcome": "The top is a saddle that was converged on DFT's forces, with a negative curvature along its mode. DFT relaxations from its two sides gave the structures before and after it. Those could stop at 0.05 eV/Å, so either may be a shelf and no true minimum.", "top_above_the_reactants_eV": {"covered": {"rev-vdW-DF2": 0.27, "r²SCAN+rVV10": 0.35, "optB88-vdW": 0.24, "RPBE": 0.12, "range": "0.23 eV, 94% of their mean size (0.11 eV without RPBE)"}, "clean": {"rev-vdW-DF2": 0.24, "r²SCAN+rVV10": 0.27, "optB88-vdW": 0.27, "RPBE": 0.29}}, "top_above_the_free_molecule_eV": {"covered": {"rev-vdW-DF2": -2.27, "r²SCAN+rVV10": -2.53, "optB88-vdW": -2.12, "RPBE": -0.6, "range": "1.93 eV, 103% of their mean size (0.41 eV without RPBE)", "signs": "agree"}, "clean": {"rev-vdW-DF2": -2.43, "r²SCAN+rVV10": -2.77, "optB88-vdW": -2.18, "RPBE": -0.71}}, "rise_of_the_top_from_the_clean_face_eV": {"rev-vdW-DF2": 0.16, "r²SCAN+rVV10": 0.25, "optB88-vdW": 0.06, "RPBE": 0.12, "range": "0.19 eV, 129% of their mean size (0.19 eV without RPBE)", "signs": "agree"}, "rates": {"about": "By transition-state theory, at kT/h over the highest in free energy of the top and the two sides, with no tunnelling, diffusion or count of equivalent paths. Where two fragments meet, a constant is per site, and is to be multiplied by both coverages. The adsorbate's atoms vibrate harmonically on a rigid slab, with imaginary modes and those under 50 cm⁻¹ raised to that, which understates the entropy of what is loosely bound. They leave out the layer's own vibrations and the entropy of its arrangements. The products apart have no energy here, so no rise to them is counted.", "°C": [200, 300, 400], "forward": {"rev-vdW-DF2_zero_point_change_to_the_top_eV": -0.1, "rev-vdW-DF2_prefactor_over_the_top_at_300_°C_per_s": "1.1e+13", "log10_rate_constant_per_s": {"rev-vdW-DF2": [11.1, 11.5, 11.8], "r²SCAN+rVV10": [10.3, 10.8, 11.2], "optB88-vdW": [11.5, 11.8, 12.1], "RPBE": [12.8, 12.9, 13.0], "range": [2.5, 2.1, 1.8], "range_without_RPBE": [1.2, 1.0, 0.9]}}, "from_the_gas": {"about": "Of an ideal gas that is trapped at every collision, and then either leaves or takes this step, on 15 sites a nm². It assumes a free way to where the path begins, which may be a ready hole in the layer, so the real chance may be orders of magnitude lower.", "collisions_per_site_and_s_at_10_Pa": [9000.0, 8200.0, 7600.0], "log10_chance_per_collision_if_the_way_in_is_free": {"rev-vdW-DF2": [0.0, 0.0, 0.0], "r²SCAN+rVV10": [0.0, 0.0, 0.0], "optB88-vdW": [0.0, 0.0, 0.0], "RPBE": [0.0, 0.0, -0.1], "range": [0.0, 0.0, 0.1], "range_without_RPBE": [0.0, 0.0, 0.0]}}}, "in_rev-vdW-DF2": {"apart": {"chd*": "C to 2 Mo (×2); C to 1 Mo (×2); H to 1 Mo (×2); C to 3 Mo", "H*": "H to 3 Mo"}, "along_the_path": {"before": {"eV_against_the_top_on_the_structures_mesh": -0.11, "parting_C10–H12_Å": 1.19, "bonded": "C to 1 Mo (×3); C to 2 Mo (×2); H to 1 Mo"}, "top": {"eV_against_the_top_on_the_structures_mesh": 0.0, "parting_C10–H12_Å": 1.48, "bonded": "C to 1 Mo (×3); C to 2 Mo (×2); H to 1 Mo"}, "after": {"eV_against_the_top_on_the_structures_mesh": -0.42, "parting_C10–H12_Å": 2.31, "bonded": "C to 1 Mo (×3); C to 2 Mo (×2); H to 3 Mo"}}, "at_the_top": {"bonds_to_the_slab_Å": {"C1–Mo(s)": [2.19], "C3–Mo(s)": [2.52, 2.57], "C5–Mo(s)": [2.24], "C10–Mo(s)": [2.37], "H12–Mo(s)": [1.81], "C13–Mo(s)": [2.4, 2.65]}, "own_bonds_Å": {"C1–C3": 1.45, "C3–C5": 1.46, "C5–C7": 1.52, "C7–C10": 1.52, "C1–C13": 1.47, "C10–C13": 1.47}, "bader_charge_e": -1.04, "bader_charges_e": {"C1": -0.21, "C3": -0.2, "C5": -0.22, "C7": 0.06, "C10": -0.11, "C13": -0.22}, "work_function_eV": {"the_layer_alone": 3.99, "with_it": 3.62}, "wavenumbers_cm-1": "847i 100 110 150 206 236 286 404 468 492 511 546 624 658 732 801 815 855 888 902 936 985 1042 1071 1086 1103 1167 1216 1262 1307 1314 1330 1347 1416 1701 2836 2860 2913 2981 2985 2997 3058", "to_the_nearest_spectators_Å": ["H8–H(l) 2.43", "H11–H(l) 3.08"], "structure_Å": "C1 0.00 0.00 2.16; H2 0.77 -0.60 2.66; C3 0.15 1.44 2.10; H4 1.12 1.84 2.40; C5 -1.02 2.30 2.17; H6 -0.80 3.29 2.59; C7 -2.25 1.66 2.81; H8 -3.15 2.29 2.66; H9 -2.10 1.58 3.90; C10 -2.52 0.26 2.28; H11 -3.30 -0.28 2.85; H12 -3.52 0.60 1.24; C13 -1.35 -0.57 2.00; H14 -1.43 -1.63 2.29; Mo(s) 0.30 -0.02 -0.01; Mo(s) -0.66 2.51 -0.03; Mo(s) -2.46 -0.07 -0.06; H(l) -3.62 4.68 2.67; H(l) -6.30 -0.94 2.89"}}, "notes": ["Some of the clean face's values are from a cell of another width."], "doubts": ["The barrier to getting through the layer from the gas has no estimate here, and may be what limits this step."], "run_times": ["a search for a fragment's layers with the learned potential PET-MAD (175 atoms): 1,630 s on 16 vCPUs (AMD EPYC).", "anneals by molecular dynamics, and relaxations with a learned potential, and not DFT (130 atoms): 56 s on one shared H100.", "relaxations with a learned potential, and not DFT (130 atoms): 2 s on one shared H100.", "rev-vdW-DF2 relaxation of a slab in our DFT code, 4 runs (130 atoms): 280 to 447 s each on 16 vCPUs (AMD EPYC).", "rev-vdW-DF2 single point on a slab in our DFT code, with a search for lower electronic states, 3 runs (130 to 144 atoms): 67 to 858 s each on 16 vCPUs (AMD EPYC, Intel Xeon).", "a search for a fragment's poses with the learned potential PET-MAD (114 atoms): 567 s on 16 vCPUs (AMD EPYC).", "a search for a step's saddles with the learned potential PET-MAD, 2 runs (114 to 144 atoms): 811 to 852 s each on 16 vCPUs (AMD EPYC, Intel Xeon).", "a search for a fragment's poses among spectators with the learned potential PET-MAD (144 atoms): 514 s on 16 vCPUs (AMD EPYC).", "rev-vdW-DF2 search for a saddle and its ends in our DFT code, with the learned potential PET-MAD choosing the steps (144 atoms): 3,245 s on 16 vCPUs (Intel Xeon).", "r²SCAN+rVV10 single point on a slab in our DFT code, with a search for lower electronic states, 2 runs (130 to 144 atoms): 279 to 367 s each on 16 vCPUs (AMD EPYC).", "optB88-vdW single point on a slab in our DFT code, with a search for lower electronic states, 2 runs (130 to 144 atoms): 108 to 139 s each on 16 vCPUs (AMD EPYC).", "RPBE single point on a slab in our DFT code, with a search for lower electronic states, 2 runs (130 to 144 atoms): 120 to 146 s each on 16 vCPUs (Intel Xeon).", "rev-vdW-DF2 force constants of an adsorbate by finite differences in our DFT code, 3 runs (144 atoms): 1,072 to 1,920 s each on 16 vCPUs (AMD EPYC, Intel Xeon)."]}